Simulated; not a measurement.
{"material": "amorphous Hf₀.₅Mg₀.₅O₁.₂₉N₀.₁₄ on 3C-SiC", "family": "amorphous insulators on silicon, germanium and other cubic channels", "design": {"channel": "3C-SiC", "host": "Mg", "guest": "Hf", "share": 0.5, "nitrogen": 0.1}, "what": "one periodic stack of amorphous Hf₀.₅Mg₀.₅O₁.₂₉N₀.₁₄ and 3C-SiC(001), with two interfaces", "formula": "Hf19Mg19C60N8O65Si70", "method": "A stack is periodic, with two abrupt interfaces on 3C-SiC(001), and has no native oxide, interlayer, hydrogen or fixed charge. Both of the channel's faces end in Si. The insulator has just enough extra anions to take the electrons of the faces' cut bonds. The insulator was melted and quenched between the faces by the learned potential PET-MAD, with every mass set to 25 u, under restraints that keep the channel whole, its back bonds free of anions, the anions apart and the film unpolarised. Then r²SCAN relaxed it for up to about eight steps at one k-point, with the channel's inner planes held, and lined up the two sides by the potentials at their atoms. The insulator's edges are medians over 6 cells of the glass alone, which PET-MAD quenched and r²SCAN relaxed. They are from PBE0 with 1/ε∞ of exact exchange, in one snapshot of PET-MAD's zero-point and 300 K vibrations. The channel's edges are HSE06's at r²SCAN's lattice, with the valence edge raised as spin–orbit coupling raises r²SCAN's. The code is our DFT code, but for the channel's lattice and spin–orbit shift and the glass's ε∞, which are VASP's.", "check_against_measurements": {"summary": "This method failed its check, against internal photoemission from one group on 12 channels and photoemission from seven groups on silicon. Between channels, a change in the insulator's conduction edge over the channel's valence edge was 0.68 eV off (root mean square), where 0.5 was allowed and predicting no change gives 0.70. A change of insulator was 0.69 eV off for electrons, against 0.64, and 0.87 for holes, against 0.92. Without silica, both were about twice as far off as predicting no change. Against internal photoemission, the conduction edges of insulators other than silica lay 0.5 eV too low on silicon, on average, and 0.5 eV too high on germanium. Barriers for holes were 0.7 eV too high on average, and Al₂O₃'s and HfO₂'s on silicon 0.9 to 2.3 eV too high. Nine of the alloy channels weren't compared, SiGe among them. The channel's gap, which the barrier for electrons subtracts, is unchecked, as are the density, the permittivity and the bonds.", "properties": {}}, "caveats": ["The potential feels no long-range field, and it sets where the ions near the interface end up, and so the interface's dipole. Melting eight pairs again in r²SCAN moved their mean barriers by up to 0.7 eV, and the standard errors leave that out.", "A stack has a gap if r²SCAN gives it over 0.3 eV at its one k-point. The others are averaged in, and the mean is unsound if they are the majority.", "By our own rule, a cell is partly crystallised if its cations' strongest Bragg peak is over half a perfect crystal's. Glassy ones have 0.15 to 0.4 of it, and some lie between.", "The hybrid's gaps of these glasses can miss those of real films by about 2 eV either way. Silica's is 9.9 eV against a measured 8.9 (Afanas'ev and Stesmans, 2000)."], "this_stack": {"electron_barrier_ev": 2.737, "hole_barrier_ev": 0.331, "r2scan_gap_at_one_k_point_ev": 1.439}, "mean_of_all_stacks": {"electron_barrier_ev": 2.402, "hole_barrier_ev": 0.667, "percent_with_a_gap": 100.0}, "partly_crystallised": false, "strongest_bragg_peak_of_the_cations": 0.301, "mean_atom_of_the_channel_faces": {"bonds_to_insulator_anions": 2.05, "bonds_to_insulator_cations": 0.0, "bonds_along_the_face": 0.0, "share_with_under_four_bonds": 0.0}, "largest_force_left_ev_angstrom": 0.209, "quench_ps": 14.4, "structure_from_learned_potential": {"lattice_angstrom": [[8.708, 4.354, 0.0], [-4.354, 8.708, 0.0], [0.0, 0.0, 28.891]], "sites_fractional": [["Si", 0.967, 0.9929, 0.4523], ["Si", 0.3278, 0.099, 0.4627], ["Si", 0.1654, 0.3936, 0.4599], ["Si", 0.526, 0.5172, 0.455], ["Si", 0.3918, 0.7966, 0.4502], ["Si", 0.6827, 0.8946, 0.4472], ["Si", 0.6096, 0.2054, 0.4491], ["Si", 0.8851, 0.296, 0.4466], ["Si", 0.8169, 0.6065, 0.4475], ["Si", 0.1011, 0.7022, 0.4495], ["C", 0.2453, 0.2466, 0.4239], ["C", 0.3494, 0.9548, 0.4172], ["C", 0.4536, 0.6492, 0.4143], ["C", 0.5514, 0.3587, 0.4167], ["C", 0.646, 0.0508, 0.4127], ["C", 0.7498, 0.7507, 0.412], ["C", 0.8502, 0.4513, 0.4119], ["C", 0.9419, 0.1452, 0.4135], ["C", 0.0437, 0.8534, 0.415], ["C", 0.1458, 0.5432, 0.4161], ["Si", 0.1003, 0.1966, 0.3789], ["Si", 0.1984, 0.904, 0.378], ["Si", 0.2997, 0.5959, 0.3779], ["Si", 0.3964, 0.3027, 0.3799], ["Si", 0.4954, 0.0008, 0.3762], ["Si", 0.599, 0.6991, 0.3751], ["Si", 0.6985, 0.4025, 0.3755], ["Si", 0.7964, 0.0979, 0.3747], ["Si", 0.8998, 0.8012, 0.3751], ["Si", 0.0016, 0.4988, 0.3754], ["C", 0.15, 0.05, 0.3391], ["C", 0.45, 0.15, 0.3391], ["C", 0.35, 0.45, 0.3391], ["C", 0.65, 0.55, 0.3391], ["C", 0.55, 0.85, 0.3391], ["C", 0.85, 0.95, 0.3391], ["C", 0.75, 0.25, 0.3391], ["C", 0.05, 0.35, 0.3391], ["C", 0.95, 0.65, 0.3391], ["C", 0.25, 0.75, 0.3391], ["Si", 0.0, 0.0, 0.3014], ["Si", 0.3, 0.1, 0.3014], ["Si", 0.2, 0.4, 0.3014], ["Si", 0.5, 0.5, 0.3014], ["Si", 0.4, 0.8, 0.3014], ["Si", 0.7, 0.9, 0.3014], ["Si", 0.6, 0.2, 0.3014], ["Si", 0.9, 0.3, 0.3014], ["Si", 0.8, 0.6, 0.3014], ["Si", 0.1, 0.7, 0.3014], ["C", 0.25, 0.25, 0.2637], ["C", 0.35, 0.95, 0.2637], ["C", 0.45, 0.65, 0.2637], ["C", 0.55, 0.35, 0.2637], ["C", 0.65, 0.05, 0.2637], ["C", 0.75, 0.75, 0.2637], ["C", 0.85, 0.45, 0.2637], ["C", 0.95, 0.15, 0.2637], ["C", 0.05, 0.85, 0.2637], ["C", 0.15, 0.55, 0.2637], ["Si", 0.1, 0.2, 0.2261], ["Si", 0.2, 0.9, 0.2261], ["Si", 0.3, 0.6, 0.2261], ["Si", 0.4, 0.3, 0.2261], ["Si", 0.5, 1.0, 0.2261], ["Si", 0.6, 0.7, 0.2261], ["Si", 0.7, 0.4, 0.2261], ["Si", 0.8, 0.1, 0.2261], ["Si", 0.9, 0.8, 0.2261], ["Si", 1.0, 0.5, 0.2261], ["C", 0.15, 0.05, 0.1884], ["C", 0.45, 0.15, 0.1884], ["C", 0.35, 0.45, 0.1884], ["C", 0.65, 0.55, 0.1884], ["C", 0.55, 0.85, 0.1884], ["C", 0.85, 0.95, 0.1884], ["C", 0.75, 0.25, 0.1884], ["C", 0.05, 0.35, 0.1884], ["C", 0.95, 0.65, 0.1884], ["C", 0.25, 0.75, 0.1884], ["Si", 0.0, 0.0, 0.1507], ["Si", 0.3, 0.1, 0.1507], ["Si", 0.2, 0.4, 0.1507], ["Si", 0.5, 0.5, 0.1507], ["Si", 0.4, 0.8, 0.1507], ["Si", 0.7, 0.9, 0.1507], ["Si", 0.6, 0.2, 0.1507], ["Si", 0.9, 0.3, 0.1507], ["Si", 0.8, 0.6, 0.1507], ["Si", 0.1, 0.7, 0.1507], ["C", 0.25, 0.25, 0.113], ["C", 0.35, 0.95, 0.113], ["C", 0.45, 0.65, 0.113], ["C", 0.55, 0.35, 0.113], ["C", 0.65, 0.05, 0.113], ["C", 0.75, 0.75, 0.113], ["C", 0.85, 0.45, 0.113], ["C", 0.95, 0.15, 0.113], ["C", 0.05, 0.85, 0.113], ["C", 0.15, 0.55, 0.113], ["Si", 0.1009, 0.1979, 0.0769], ["Si", 0.1997, 0.9013, 0.0717], ["Si", 0.2994, 0.6044, 0.0748], ["Si", 0.3984, 0.2991, 0.0783], ["Si", 0.4986, 0.9983, 0.0741], ["Si", 0.6018, 0.7027, 0.0747], ["Si", 0.6989, 0.401, 0.0789], ["Si", 0.801, 0.098, 0.0767], ["Si", 0.8995, 0.803, 0.0728], ["Si", 0.9979, 0.5041, 0.0767], ["C", 0.1499, 0.0564, 0.0348], ["C", 0.4436, 0.154, 0.0396], ["C", 0.3476, 0.4472, 0.0415], ["C", 0.6489, 0.5448, 0.0405], ["C", 0.5567, 0.8499, 0.0321], ["C", 0.8556, 0.9582, 0.0345], ["C", 0.7449, 0.252, 0.0428], ["C", 0.0495, 0.3514, 0.0421], ["C", 0.9441, 0.6477, 0.034], ["C", 0.2505, 0.7523, 0.029], ["Si", 0.0012, 0.029, 0.994], ["Si", 0.2961, 0.1218, 0.9984], ["Si", 0.1989, 0.397, 0.0061], ["Si", 0.4995, 0.4857, 0.0068], ["Si", 0.4218, 0.7815, 0.9902], ["Si", 0.7045, 0.9312, 0.995], ["Si", 0.5933, 0.2108, 0.0068], ["Si", 0.8965, 0.301, 0.0105], ["Si", 0.7895, 0.5784, 0.9991], ["Si", 0.0963, 0.6777, 0.9945], ["O", 0.6339, 0.0797, 0.975], ["O", 0.4671, 0.8271, 0.9377], ["O", 0.1485, 0.426, 0.8591], ["Hf", 0.694, 0.0599, 0.7364], ["Mg", 0.2689, 0.3136, 0.5958], ["Mg", 0.7898, 0.9751, 0.5508], ["O", 0.2975, 0.0459, 0.5157], ["N", 0.5872, 0.1872, 0.6885], ["Hf", 0.5888, 0.3753, 0.732], ["Hf", 0.8888, 0.8682, 0.7938], ["Mg", 0.5914, 0.6773, 0.5335], ["O", 0.5929, 0.2168, 0.7847], ["O", 0.4151, 0.2076, 0.8709], ["O", 0.8547, 0.2881, 0.6139], ["O", 0.4566, 0.5377, 0.5051], ["O", 0.344, 0.033, 0.9559], ["O", 0.0416, 0.7286, 0.9447], ["O", 0.2206, 0.4337, 0.5103], ["O", 0.9263, 0.8788, 0.8614], ["Mg", 0.4602, 0.5093, 0.6393], ["Hf", 0.0439, 0.2809, 0.8292], ["O", 0.4235, 0.5595, 0.8643], ["N", 0.7233, 0.7846, 0.5678], ["Hf", 0.5239, 0.7923, 0.8139], ["Hf", 0.6619, 0.8074, 0.6335], ["Hf", 0.3793, 0.1099, 0.6695], ["O", 0.7502, 0.2516, 0.4774], ["O", 0.4467, 0.6117, 0.9746], ["O", 0.3683, 0.7146, 0.7782], ["O", 0.236, 0.2621, 0.6633], ["N", 0.8675, 0.0809, 0.7749], ["Mg", 0.2553, 0.3665, 0.7263], ["Mg", 0.5423, 0.6513, 0.9128], ["Mg", 0.8278, 0.3764, 0.9112], ["Hf", 0.4886, 0.0305, 0.8996], ["O", 0.0415, 0.0353, 0.4983], ["N", 0.9527, 0.9414, 0.5963], ["O", 0.5512, 0.35, 0.9767], ["Mg", 0.1037, 0.5724, 0.6312], ["O", 0.0692, 0.3024, 0.7543], ["Hf", 0.1213, 0.0136, 0.5627], ["O", 0.8657, 0.6581, 0.7795], ["O", 0.1014, 0.2173, 0.5777], ["O", 0.4801, 0.1625, 0.4808], ["O", 0.9112, 0.2208, 0.8774], ["O", 0.6323, 0.4459, 0.6144], ["N", 0.1442, 0.5752, 0.7528], ["Mg", 0.4675, 0.0657, 0.561], ["O", 0.5453, 0.8407, 0.4779], ["O", 0.0432, 0.9857, 0.9426], ["O", 0.2656, 0.0107, 0.6128], ["Mg", 0.113, 0.8671, 0.8925], ["O", 0.8535, 0.4296, 0.9768], ["O", 0.6664, 0.885, 0.7748], ["O", 0.4976, 0.6995, 0.6524], ["O", 0.4409, 0.2239, 0.6043], ["Mg", 0.0308, 0.249, 0.6466], ["Mg", 0.8596, 0.0351, 0.905], ["O", 0.5973, 0.5027, 0.7906], ["Hf", 0.2491, 0.5712, 0.8155], ["O", 0.7643, 0.9392, 0.6833], ["O", 0.2829, 0.5155, 0.6038], ["N", 0.247, 0.7432, 0.4788], ["Mg", 0.35, 0.1155, 0.8082], ["Mg", 0.9636, 0.3516, 0.5565], ["Hf", 0.4859, 0.3768, 0.8405], ["O", 0.7729, 0.889, 0.947], ["O", 0.0137, 0.446, 0.6732], ["O", 0.4252, 0.7412, 0.5645], ["Mg", 0.8366, 0.7391, 0.9085], ["Mg", 0.7465, 0.1977, 0.8309], ["O", 0.6763, 0.0687, 0.8783], ["O", 0.1526, 0.5245, 0.9726], ["O", 0.8555, 0.7057, 0.6504], ["O", 0.9704, 0.5348, 0.5815], ["Hf", 0.7689, 0.5453, 0.8282], ["O", 0.3387, 0.3786, 0.7923], ["O", 0.7622, 0.4506, 0.708], ["O", 0.2428, 0.2676, 0.975], ["O", 0.8733, 0.3846, 0.8004], ["O", 0.9542, 0.6558, 0.478], ["O", 0.1629, 0.7703, 0.5726], ["O", 0.4277, 0.4483, 0.702], ["O", 0.1678, 0.7044, 0.859], ["Hf", 0.2197, 0.7629, 0.7298], ["O", 0.7178, 0.6344, 0.9534], ["O", 0.9278, 0.1762, 0.9759], ["O", 0.6833, 0.5634, 0.4786], ["O", 0.3417, 0.9054, 0.6935], ["Hf", 0.2765, 0.6225, 0.5401], ["O", 0.5109, 0.9559, 0.6231], ["Mg", 0.0908, 0.5689, 0.9022], ["Hf", 0.653, 0.2425, 0.6179], ["Hf", 0.3367, 0.8173, 0.6251], ["O", 0.2994, 0.1314, 0.7394], ["O", 0.676, 0.3835, 0.8693], ["Hf", 0.9648, 0.8866, 0.6628], ["O", 0.0079, 0.3414, 0.4818], ["O", 0.6657, 0.7124, 0.8602], ["O", 0.6635, 0.1191, 0.5625], ["O", 0.1468, 0.1093, 0.8186], ["O", 0.8958, 0.5513, 0.8849], ["O", 0.8157, 0.943, 0.4786], ["O", 0.1495, 0.7477, 0.6627], ["Hf", 0.9571, 0.4811, 0.7389], ["Hf", 0.0885, 0.089, 0.7468], ["N", 0.0578, 0.8757, 0.7498], ["Mg", 0.8269, 0.4907, 0.6379], ["Mg", 0.9223, 0.7262, 0.5741], ["N", 0.4204, 0.9384, 0.8425], ["O", 0.0174, 0.0812, 0.6824]]}, "structure_after_r2scan": {"lattice_angstrom": [[8.708, 4.354, 0.0], [-4.354, 8.708, 0.0], [0.0, 0.0, 28.891]], "sites_fractional": [["Si", 0.9728, 0.9927, 0.4529], ["Si", 0.3323, 0.0968, 0.4618], ["Si", 0.1697, 0.3925, 0.4588], ["Si", 0.5309, 0.5145, 0.4557], ["Si", 0.3966, 0.7979, 0.4512], ["Si", 0.6857, 0.8953, 0.4476], ["Si", 0.612, 0.2057, 0.4482], ["Si", 0.8876, 0.2959, 0.4465], ["Si", 0.8192, 0.6064, 0.4479], ["Si", 0.1059, 0.7011, 0.4502], ["C", 0.2481, 0.2456, 0.4233], ["C", 0.3509, 0.9537, 0.4165], ["C", 0.4565, 0.6482, 0.4152], ["C", 0.5541, 0.3587, 0.4158], ["C", 0.6487, 0.0507, 0.4122], ["C", 0.7515, 0.7504, 0.4122], ["C", 0.8526, 0.4514, 0.4117], ["C", 0.9444, 0.1446, 0.4136], ["C", 0.0466, 0.8525, 0.4151], ["C", 0.1482, 0.5426, 0.4157], ["Si", 0.1015, 0.1966, 0.3791], ["Si", 0.1999, 0.9037, 0.3783], ["Si", 0.3018, 0.5961, 0.3785], ["Si", 0.3981, 0.3025, 0.3801], ["Si", 0.497, 0.0007, 0.3764], ["Si", 0.6004, 0.6988, 0.3759], ["Si", 0.7002, 0.4031, 0.3757], ["Si", 0.7983, 0.098, 0.3751], ["Si", 0.9013, 0.8014, 0.3757], ["Si", 0.0032, 0.499, 0.3757], ["C", 0.15, 0.05, 0.3391], ["C", 0.45, 0.15, 0.3391], ["C", 0.35, 0.45, 0.3391], ["C", 0.65, 0.55, 0.3391], ["C", 0.55, 0.85, 0.3391], ["C", 0.85, 0.95, 0.3391], ["C", 0.75, 0.25, 0.3391], ["C", 0.05, 0.35, 0.3391], ["C", 0.95, 0.65, 0.3391], ["C", 0.25, 0.75, 0.3391], ["Si", 0.0, 0.0, 0.3014], ["Si", 0.3, 0.1, 0.3014], ["Si", 0.2, 0.4, 0.3014], ["Si", 0.5, 0.5, 0.3014], ["Si", 0.4, 0.8, 0.3014], ["Si", 0.7, 0.9, 0.3014], ["Si", 0.6, 0.2, 0.3014], ["Si", 0.9, 0.3, 0.3014], ["Si", 0.8, 0.6, 0.3014], ["Si", 0.1, 0.7, 0.3014], ["C", 0.25, 0.25, 0.2637], ["C", 0.35, 0.95, 0.2637], ["C", 0.45, 0.65, 0.2637], ["C", 0.55, 0.35, 0.2637], ["C", 0.65, 0.05, 0.2637], ["C", 0.75, 0.75, 0.2637], ["C", 0.85, 0.45, 0.2637], ["C", 0.95, 0.15, 0.2637], ["C", 0.05, 0.85, 0.2637], ["C", 0.15, 0.55, 0.2637], ["Si", 0.1, 0.2, 0.2261], ["Si", 0.2, 0.9, 0.2261], ["Si", 0.3, 0.6, 0.2261], ["Si", 0.4, 0.3, 0.2261], ["Si", 0.5, 1.0, 0.2261], ["Si", 0.6, 0.7, 0.2261], ["Si", 0.7, 0.4, 0.2261], ["Si", 0.8, 0.1, 0.2261], ["Si", 0.9, 0.8, 0.2261], ["Si", 1.0, 0.5, 0.2261], ["C", 0.15, 0.05, 0.1884], ["C", 0.45, 0.15, 0.1884], ["C", 0.35, 0.45, 0.1884], ["C", 0.65, 0.55, 0.1884], ["C", 0.55, 0.85, 0.1884], ["C", 0.85, 0.95, 0.1884], ["C", 0.75, 0.25, 0.1884], ["C", 0.05, 0.35, 0.1884], ["C", 0.95, 0.65, 0.1884], ["C", 0.25, 0.75, 0.1884], ["Si", 0.0, 0.0, 0.1507], ["Si", 0.3, 0.1, 0.1507], ["Si", 0.2, 0.4, 0.1507], ["Si", 0.5, 0.5, 0.1507], ["Si", 0.4, 0.8, 0.1507], ["Si", 0.7, 0.9, 0.1507], ["Si", 0.6, 0.2, 0.1507], ["Si", 0.9, 0.3, 0.1507], ["Si", 0.8, 0.6, 0.1507], ["Si", 0.1, 0.7, 0.1507], ["C", 0.25, 0.25, 0.113], ["C", 0.35, 0.95, 0.113], ["C", 0.45, 0.65, 0.113], ["C", 0.55, 0.35, 0.113], ["C", 0.65, 0.05, 0.113], ["C", 0.75, 0.75, 0.113], ["C", 0.85, 0.45, 0.113], ["C", 0.95, 0.15, 0.113], ["C", 0.05, 0.85, 0.113], ["C", 0.15, 0.55, 0.113], ["Si", 0.1004, 0.1974, 0.0775], ["Si", 0.1988, 0.8968, 0.0724], ["Si", 0.2996, 0.6038, 0.0737], ["Si", 0.3994, 0.2997, 0.0776], ["Si", 0.5017, 0.9978, 0.074], ["Si", 0.6015, 0.704, 0.0732], ["Si", 0.6983, 0.4016, 0.0779], ["Si", 0.8009, 0.0976, 0.0761], ["Si", 0.9003, 0.8013, 0.0724], ["Si", 0.9996, 0.5018, 0.076], ["C", 0.147, 0.0537, 0.038], ["C", 0.4473, 0.1535, 0.0399], ["C", 0.3487, 0.446, 0.0402], ["C", 0.6492, 0.5459, 0.0394], ["C", 0.5596, 0.8539, 0.0315], ["C", 0.8567, 0.9571, 0.0341], ["C", 0.7448, 0.2512, 0.042], ["C", 0.0516, 0.3477, 0.0415], ["C", 0.9471, 0.645, 0.0337], ["C", 0.2506, 0.7492, 0.0304], ["Si", 0.005, 0.0261, 0.9951], ["Si", 0.297, 0.1049, 0.0035], ["Si", 0.2037, 0.385, 0.0047], ["Si", 0.4974, 0.4945, 0.0043], ["Si", 0.4188, 0.8132, 0.9867], ["Si", 0.7077, 0.9318, 0.9931], ["Si", 0.593, 0.2133, 0.0051], ["Si", 0.8976, 0.2981, 0.0099], ["Si", 0.7935, 0.5766, 0.9988], ["Si", 0.1035, 0.6723, 0.9951], ["O", 0.6337, 0.0821, 0.9725], ["O", 0.4955, 0.8349, 0.9343], ["O", 0.1777, 0.4221, 0.8602], ["Hf", 0.7279, 0.0517, 0.7352], ["Mg", 0.2923, 0.3012, 0.5968], ["Mg", 0.8059, 0.9561, 0.5508], ["O", 0.309, 0.0357, 0.5139], ["N", 0.6211, 0.1813, 0.6853], ["Hf", 0.6187, 0.3653, 0.7317], ["Hf", 0.9213, 0.8584, 0.7935], ["Mg", 0.6196, 0.6053, 0.5494], ["O", 0.6271, 0.2055, 0.7825], ["O", 0.4511, 0.1931, 0.8733], ["O", 0.8784, 0.2869, 0.6122], ["O", 0.4644, 0.5155, 0.5063], ["O", 0.3402, 0.9717, 0.9734], ["O", 0.0578, 0.7257, 0.9445], ["O", 0.223, 0.4319, 0.5092], ["O", 0.9559, 0.87, 0.8615], ["Mg", 0.483, 0.5, 0.6389], ["Hf", 0.0853, 0.2726, 0.8283], ["O", 0.4547, 0.5464, 0.8656], ["N", 0.7395, 0.7636, 0.5687], ["Hf", 0.5629, 0.7771, 0.8091], ["Hf", 0.6855, 0.797, 0.6342], ["Hf", 0.4096, 0.1013, 0.6689], ["O", 0.7514, 0.2524, 0.4763], ["O", 0.4482, 0.6236, 0.9727], ["O", 0.3993, 0.7017, 0.7773], ["O", 0.2624, 0.2504, 0.663], ["N", 0.9024, 0.0711, 0.7733], ["Mg", 0.2878, 0.3518, 0.7272], ["Mg", 0.5596, 0.654, 0.9132], ["Mg", 0.8641, 0.3645, 0.9101], ["Hf", 0.5405, 0.0172, 0.8934], ["O", 0.0507, 0.0304, 0.4989], ["N", 0.9733, 0.9275, 0.5954], ["O", 0.5493, 0.3534, 0.976], ["Mg", 0.1303, 0.5605, 0.6325], ["O", 0.1006, 0.2909, 0.7536], ["Hf", 0.1421, 0.003, 0.5624], ["O", 0.8959, 0.6473, 0.7798], ["O", 0.1248, 0.2074, 0.5778], ["O", 0.4825, 0.1647, 0.4797], ["O", 0.9522, 0.2126, 0.8762], ["O", 0.6526, 0.4506, 0.6042], ["N", 0.1745, 0.5633, 0.7541], ["Mg", 0.4859, 0.0549, 0.5609], ["O", 0.5464, 0.85, 0.4765], ["O", 0.0586, 0.982, 0.9448], ["O", 0.2955, 0.0046, 0.61], ["Mg", 0.1357, 0.8586, 0.8951], ["O", 0.8548, 0.4263, 0.9762], ["O", 0.7052, 0.8713, 0.7709], ["O", 0.5207, 0.6895, 0.6536], ["O", 0.4677, 0.2184, 0.6029], ["Mg", 0.055, 0.239, 0.6463], ["Mg", 0.8931, 0.0308, 0.903], ["O", 0.6271, 0.4916, 0.7914], ["Hf", 0.2814, 0.5639, 0.8171], ["O", 0.7924, 0.93, 0.6817], ["O", 0.3045, 0.5021, 0.6035], ["N", 0.253, 0.739, 0.4791], ["Mg", 0.388, 0.1092, 0.8056], ["Mg", 0.9962, 0.3465, 0.5553], ["Hf", 0.5185, 0.3658, 0.8423], ["O", 0.7816, 0.8957, 0.9449], ["O", 0.0396, 0.4342, 0.6733], ["O", 0.4502, 0.7156, 0.5658], ["Mg", 0.8566, 0.7369, 0.9089], ["Mg", 0.7901, 0.197, 0.8266], ["O", 0.7197, 0.0617, 0.8711], ["O", 0.1563, 0.515, 0.9723], ["O", 0.883, 0.6941, 0.6499], ["O", 0.0046, 0.5292, 0.5804], ["Hf", 0.7998, 0.5358, 0.8288], ["O", 0.3683, 0.3636, 0.7947], ["O", 0.7884, 0.4442, 0.7068], ["O", 0.2492, 0.2472, 0.9756], ["O", 0.9077, 0.3746, 0.8007], ["O", 0.9579, 0.6543, 0.4776], ["O", 0.1937, 0.7706, 0.5731], ["O", 0.4575, 0.4353, 0.7014], ["O", 0.2034, 0.6998, 0.861], ["Hf", 0.2496, 0.7507, 0.7293], ["O", 0.7314, 0.6403, 0.9529], ["O", 0.9321, 0.1733, 0.9752], ["O", 0.6882, 0.5587, 0.4791], ["O", 0.366, 0.8991, 0.6927], ["Hf", 0.2927, 0.6135, 0.5408], ["O", 0.5365, 0.945, 0.6223], ["Mg", 0.1152, 0.5657, 0.9024], ["Hf", 0.6778, 0.2389, 0.614], ["Hf", 0.3618, 0.8093, 0.624], ["O", 0.3353, 0.1273, 0.7381], ["O", 0.7118, 0.368, 0.8681], ["Hf", 0.9904, 0.8759, 0.6622], ["O", 0.0129, 0.3387, 0.4809], ["O", 0.6941, 0.7048, 0.8592], ["O", 0.6849, 0.1072, 0.5613], ["O", 0.1852, 0.1, 0.8174], ["O", 0.9213, 0.5456, 0.8862], ["O", 0.8212, 0.9419, 0.4782], ["O", 0.1768, 0.7358, 0.6627], ["Hf", 0.988, 0.4705, 0.7393], ["Hf", 0.1229, 0.0778, 0.7454], ["N", 0.09, 0.8649, 0.75], ["Mg", 0.8545, 0.4838, 0.6383], ["Mg", 0.9416, 0.7155, 0.5754], ["N", 0.4689, 0.9309, 0.8363], ["O", 0.0464, 0.0698, 0.6815]]}, "definitions": "The barrier for holes is the channel's valence edge less the insulator's, and that for electrons is the insulator's conduction edge less the channel's. By our own rule, the glass's valence edge passes over one filled level for every 20 anions, which in oxides usually puts it 0.2 to 0.7 eV under the highest, and with nitrogen can put it further. Its conduction edge passes over up to as many empty levels that are spread over fewer than ten atoms.", "run_times": ["r²SCAN and HSE06 on the channel's crystal in our DFT code (8 atoms): 9 s on 16 vCPUs (AMD EPYC).", "melt, quench and vibrations of the glass with PET-MAD, 6 runs (112 atoms): 1,973 to 2,738 s each on 4 vCPUs (AMD EPYC).", "r²SCAN relaxation of the glass in our DFT code, 6 runs (112 atoms): 167 to 360 s each on 16 vCPUs (AMD EPYC, Intel Xeon).", "levels of the glass in our DFT code, once with HSE06 and twice with dielectric-dependent PBE0, 6 runs (112 atoms): 385 to 897 s each on 16 vCPUs (AMD EPYC, Intel Xeon).", "melt and quench of the insulator on the channel with PET-MAD, 10 runs (241 atoms): 989 to 1,797 s each on 16 vCPUs (AMD EPYC, Intel Xeon).", "r²SCAN relaxation of the stack in our DFT code, 10 runs (241 atoms): 132 to 267 s each on 16 vCPUs (AMD EPYC, Intel Xeon)."]}